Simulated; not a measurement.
{"formula": "PBr5", "space_group": "Pbcm", "property": "lattice thermal conductivity", "of": {"temperature_K": 300}, "method": {"name": "the phonons' Boltzmann equation with three-phonon, four-phonon and isotope scattering, and wave-like tunnelling between branches, on forces from r²SCAN+rVV10", "program": "The DFT code, phono3py 4.13 and FourPhonon 1.3, with our own scripts for the force constants", "known_error": "Our test against measurement left out runs that failed such a check."}, "notes": ["An element's sites are numbered in the order in which the structure lists them.", "Wavevectors q are in the reciprocal axes of the conventional cell.", "The remaining notes are on the crystal's structure and ground state.", "The gap of a halide in r²SCAN+rVV10 is typically 25 to 35% too narrow, by our tests."], "caution": "Some of these results are doubtful; see the notes after them.", "structure": {"cell": {"a": 5.62, "b": 17.193, "c": 8.104}, "sites": [["P", "4d", 0.0317, 0.1365, 0.25], ["Br", "4d", 0.1658, 0.7464, 0.25], ["Br", "4d", 0.2154, 0.5398, 0.25], ["Br", "4d", 0.3914, 0.9076, 0.25], ["Br", "8e", 0.2594, 0.1289, 0.0324]], "relaxed_in": "r²SCAN+rVV10", "starting_structure": "a measured one from the Crystallography Open Database"}, "values": {"conductivity_W_per_m_K": null}, "ground_state": {"method": "r²SCAN+rVV10", "program": "dft", "energy_above_hull_meV_per_atom": 0, "magnetic_order": "none"}, "notes_on_the_results": {"notes": ["The conductivity isn't settled, since much of the heat would pass by tunnelling between modes, which this method overestimates in a crystal of weakly bound layers, chains or molecules.", "The solution itself came to 0.30 W/(m K), as a mean over directions. That and the figures below may be far off, and count as no values. The force constants were fitted to the forces in 58 randomly displaced supercells, with Born charges found by perturbation theory with r²SCAN.", "By direction, the solution came to 0.30 W/(m K) along a, 0.32 along b and 0.29 along c. The lowest isn't settled, since much of it is tunnelling between modes, which this method overestimates across weakly bound layers or chains.", "The heat capacity is 1.18 MJ/(m³ K). In displacements as large as classical thermal motion's, the cubic forces are 20% of the harmonic ones. The strongest bonds set that figure, which says little of a loosely held atom. Over all the modes, most of which carry little heat, the phonons' widths are on average 5.6% of their frequencies. Four-phonon collisions make 17% of the scattering of those that carry the heat.", "Half of the heat is carried by phonons below 20 cm⁻¹, and nine tenths below 102, in a spectrum that reaches 468 and whose widest gap runs from 219 to 442. Half is carried by free paths of over 5.5 nm, in modes that hold 1.4% of the heat capacity. Half is carried by phonons that are faster than 1.0 km/s, and half by those that live longer than 4.6 ps. These medians follow whichever modes still carry the heat, so more scattering can raise them.", "By frequency, in steps of 20 cm⁻¹ from zero, the shares of the heat are 49, 30, 5, 3, 2, 3, 1 and 1%, with 4% above 160. By branch, counted from the lowest at each wavevector, the first 6 carry 17, 21, 16, 8, 8 and 2%, and the other 66 together 28%.", "These are the 8 modes with the largest shares of the heat on this mesh of 231 wavevectors, each with its number of equivalent wavevectors, its frequency, speed and lifetime, and their joint share: branch 3 at q = (1/11, 0, 0), ×2, 11 cm⁻¹, 2.1 km/s, 21 ps, 3.5%; branch 2 at q = (0, 0, 1/7), ×2, 8 cm⁻¹, 1.4 km/s, 30 ps, 2.6%; branch 3 at q = (0, 0, 1/7), ×2, 11 cm⁻¹, 1.7 km/s, 16 ps, 2.2%; branch 3 at q = (1/11, 0, 1/7), ×4, 14 cm⁻¹, 1.9 km/s, 7.3 ps, 2.0%; branch 1 at q = (1/11, 0, 1/7), ×4, 9 cm⁻¹, 1.2 km/s, 18 ps, 2.0%; branch 2 at q = (1/11, 1/3, 1/7), ×8, 12 cm⁻¹, 1.1 km/s, 13 ps, 1.9%; branch 2 at q = (1/11, 1/3, 0), ×4, 10 cm⁻¹, 1.1 km/s, 20 ps, 1.9%; branch 1 at q = (0, 1/3, 0), ×2, 8 cm⁻¹, 1.2 km/s, 21 ps, 1.8%. The modes nearest Γ also stand for the longer waves that the mesh misses, so their shares, and those of the lowest frequencies, depend on the mesh. The four-phonon rates are sampled at random, so the lifetime and share of a mode that is scattered mostly that way can be far off.", "It would be 22% higher without four-phonon scattering, 1% higher with one isotope of each element, and 1% lower by relaxation times, which treat every collision as resisting the flow. Tunnelling between modes gives 37% of it, or 0.11 W/(m K), which is left out of the shares of the heat above. Our own correction for the longest sound waves, which phono3py's mesh samples poorly, gives 8% of the conductivity. In grains of 100 nm, whose walls scatter every phonon, it is 0.28 W/(m K), or 93% as much. That includes 0.11 W/(m K) of tunnelling, which was calculated again with the walls' scattering added to the modes' widths. Of the heat in those grains, tunnelling aside, half is carried below 21 cm⁻¹ and nine tenths below 107, and the lowest three branches carry 51%. Tunnelling isn't calculated again for the mean values without four-phonon scattering and with one isotope of each element, but is held at 0.11 W/(m K).", "By the fitted force constants, the lowest optical mode at Γ is 21 cm⁻¹, moving the atoms mostly along c, with 93% of its kinetic energy on Br (43% on Br4 and 26% on Br2); and the lowest mode of the waves that double the cell, at q = (0, 1/2, 0), is 12 cm⁻¹, moving the atoms mostly along c, with 93% of its kinetic energy on Br (38% on Br4 and 20% on Br2). Under 40 cm⁻¹ the fit can be off by tens of cm⁻¹, and can hide a weak instability. A mode can be low because its atoms are heavy, so these shares needn't show which atom is held most loosely.", "At 300 K its phonons are strongly damped. Heat then also shifts their frequencies, which is left out, and can change the value by a third or more.", "In its harmonic spectrum, by frozen waves, a mode at Γ or on the zone's boundary is too soft, beside the calculation's noise, to be sure of its frequency or that it's real.", "The remaining notes are on the crystal's structure and ground state.", "Learned potentials relaxed some other structures of this formula and put them higher, and DFT didn't calculate them, so one may still be lower."]}, "run_times": {"this_property": ["Drawing of randomly displaced supercells: 2 s on 4 vCPUs (AMD EPYC).", "r²SCAN+rVV10 single point, 62 runs: from 8 s (96 atoms, 1 k-point) to 28 s (120 atoms, 3 k-points) on 16 vCPUs (AMD EPYC), summing to 14 min.", "r²SCAN DFPT permittivity and Born charges with their ground state (24 atoms, 24 k-points, further k-points of its own for the field's response): 39 s on 16 vCPUs (AMD EPYC).", "phono3py and FourPhonon, phonon Boltzmann transport with three-phonon scattering and randomly sampled four-phonon processes, after a fit of force constants to given forces (24 atoms, 231 three-phonon q-points): 5.2 min on 16 vCPUs (AMD EPYC).", "Together these used 5.4 vCPU-hours."]}}